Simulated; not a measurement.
{"formula": "Dy4NiGa12", "space_group": "Im-3m", "property": "electric field gradients and quadrupole couplings", "method": {"name": "r²SCAN", "program": "our DFT code", "known_error": "In our tests on 74 crystals, 83 quadrupole couplings of various elements lay typically 10% from the measured ones, and within 25% four times in five, though small ones can be far off."}, "notes": ["In our tests on five metals of lanthanides with 4f in the core, each relaxed in both codes, our DFT code's and VASP's gradients at atoms other than the lanthanide and Pt differed by up to a quarter, and small ones and their asymmetries by more.", "The remaining notes are on the crystal's structure and ground state.", "Dy is calculated as trivalent, with its 4f electrons held in the core, so their moment and levels are left out. Its PAW file is pslibrary's, regenerated with an added f projector that was set by agreement with VASP."], "caution": "Some of these results are doubtful; see the notes after them.", "structure": {"cell": {"a": 8.499}, "sites": [["Dy", "8c", 0.25, 0.25, 0.25], ["Ni", "2a", 0, 0, 0], ["Ga", "12d", 0.25, 0, 0.5], ["Ga", "12e", 0.2879, 0, 0]], "relaxed_in": "r²SCAN", "starting_structure": "a calculated one from the Materials Project"}, "values": {"sites": null}, "ground_state": {"method": "r²SCAN", "program": "our DFT code", "energy_above_hull_meV_per_atom": 14, "magnetic_order_without_4f_moments": "none"}, "notes_on_the_results": {"notes": ["The gradients are for atoms at rest. Vzz is the tensor's principal value of largest size, in 10²¹ V/m², and η its asymmetry. C_Q is the size of eQVzz/h, for ⁶⁹Ga, which has spin 3/2 and Q = +171 mb (Stone, IAEA, INDC(NDS)-0833, 2021). A site's number counts its element's sites in the structure's order. None is given as a value, since a gradient at Ga didn't settle.", "At Ga1, Vzz = +6.47 along ⟨100⟩ and η = 0, so ⁶⁹Ga has C_Q = 26.8 MHz and its NQR line at 13.4 MHz.", "The gradient at Ga2 didn't settle, since its Vzz of about +0.15 changes by 0.23 on a coarser mesh of k-points.", "By Löwdin's projections, Ga1's p orbital along the axis of Vzz holds 0.58 electrons, and the two across it 0.73 each on average. These counts move charge from anions to cations, so they compare only between sites with like neighbours, and to about 0.03 electron. In our tests an imbalance of under 0.2 electron followed the gradient poorly.", "Vzz at other sites: Dy +7.72, Ni 0 by symmetry. Vzz at Dy is unsure, since the 4f electrons are frozen as a round shell, which leaves out their own gradient.", "At another element's site that isn't called unsure, a coarser mesh of k-points may change the gradient by up to a quarter, or by 0.04 × 10²¹ V/m² where it is small."]}, "run_times": {"this_property": ["Our DFT code, r²SCAN single point with electric field gradients (17 atoms, 9×9×9 k-mesh): 13 s on 16 vCPUs (AMD EPYC).", "Our DFT code, r²SCAN single point with electric field gradients (17 atoms, 7×7×7 k-mesh): 19 s on 4 vCPUs (AMD EPYC).", "Our DFT code, r²SCAN single point (17 atoms, 7×7×7 k-mesh): 29 s on 4 vCPUs (AMD EPYC).", "Together these used 6.7 vCPU-minutes."]}}